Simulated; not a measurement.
{"formula": "Ba4Ir3NbO12", "space_group": "R-3m", "property": "spin–orbit splittings at the band edges", "method": {"name": "r²SCAN with spin–orbit coupling", "program": "dft", "known_error": "In our tests on 11 semiconductors with no atom heavier than tellurium, r²SCAN's split-off energies were typically 5% under the measured ones (in Carrier and Wei, arXiv:cond-mat/0403409), while its gaps are usually too narrow, and its spin splittings have had only one test against measurement (Sakano et al., arXiv:1205.3005)."}, "notes": ["The bands, and so the gap, were made self-consistent with spin–orbit coupling, with no atom moved.", "The crystal has an inversion, which with time reversal keeps every level twofold, so no band's spins are split.", "Coordinates of k are in the reciprocal axes of the conventional cell."], "caution": "The crystal's structure or ground state is in some doubt; see the notes after the results.", "values": {"r²SCAN_gap_without_the_coupling_eV": 0.28, "r²SCAN_gap_with_the_coupling_eV": 0.36, "valence_top_at": "zone-boundary point k = (0, 0.5, 1)", "conduction_bottom_at": "Γ", "valence_spin_splitting_meV": 0, "valence_spin_splitting_coefficient_α_eV_Å": 0, "conduction_spin_splitting_meV": 0, "conduction_spin_splitting_coefficient_α_eV_Å": 0}, "structure": {"cell": {"a": 5.784, "c": 28.605}, "sites": [["Ba", "6c", 0, 0, 0.2143], ["Ba", "6c", 0, 0, 0.3707], ["Ir", "3a", 0, 0, 0], ["Ir", "6c", 0, 0, 0.0877], ["Nb", "3b", 0, 0, 0.5], ["O", "18h", 0.1599, 0.8401, 0.9563], ["O", "18h", 0.1637, 0.8363, 0.5394]], "relaxed_in": "r²SCAN", "starting_structure": "a guess, made by putting other elements into another crystal's structure, and relaxing or resizing it with learned potentials"}, "ground_state": {"method": "r²SCAN", "program": "dft", "energy_above_hull_meV_per_atom": 0, "magnetic_order": "none"}, "notes_on_the_results": {"notes": ["Without the coupling, neither edge is a threefold level that lies clear of the other bands, so no split-off energy is given.", "The remaining notes are on the crystal's structure and ground state.", "In r²SCAN, a gap as narrow as this crystal's is often half the real one, or less."]}, "run_times": {"this_property": ["r²SCAN+SOC single point with band energies (20 atoms, 64 k-points, with a search for the band edges over many further k-points): 22 s on 16 vCPUs (AMD EPYC)."]}}